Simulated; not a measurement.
{"material": "amorphous Zr₀.₇Si₀.₃O₁.₂₂N₀.₅₂ on Ge", "family": "amorphous insulators on silicon, germanium and other cubic channels", "design": {"channel": "Ge", "host": "Zr", "guest": "Si", "share": 0.3, "nitrogen": 0.3}, "what": "one cell of amorphous Zr₀.₇Si₀.₃O₁.₂₂N₀.₅₂", "formula": "Zr27N20O48Si12", "method": "Quenched from the melt with the learned potential PET-MAD, which also gave the vibrations, and relaxed with its cell in r²SCAN (our DFT code). The gap with vibrations is from one snapshot, so its difference from the gap at rest is noisy. A gap is at Γ. It passes over one filled level for every 20 anions, and up to as many empty ones that are spread over fewer than ten atoms. The optical permittivity is from r²SCAN in VASP.", "check_against_measurements": {"summary": "This method failed its check, against internal photoemission from one group on 12 channels and photoemission from seven groups on silicon. Between channels, a change in the insulator's conduction edge over the channel's valence edge was 0.68 eV off (root mean square), where 0.5 was allowed and predicting no change gives 0.70. A change of insulator was 0.69 eV off for electrons, against 0.64, and 0.87 for holes, against 0.92. Without silica, both were about twice as far off as predicting no change. Against internal photoemission, the conduction edges of insulators other than silica lay 0.5 eV too low on silicon, on average, and 0.5 eV too high on germanium. Barriers for holes were 0.7 eV too high on average, and Al₂O₃'s and HfO₂'s on silicon 0.9 to 2.3 eV too high. Nine of the alloy channels weren't compared, SiGe among them. The channel's gap, which the barrier for electrons subtracts, is unchecked, as are the density, the permittivity and the bonds.", "properties": {}}, "caveats": ["By our own rule, a cell is partly crystallised if its cations' strongest Bragg peak is over half a perfect crystal's. Glassy ones have 0.15 to 0.4 of it, and some lie between.", "The hybrid's gaps of these glasses can miss those of real films by about 2 eV either way. Silica's is 9.9 eV against a measured 8.9 (Afanas'ev and Stesmans, 2000)."], "quench_ps": 14.4, "partly_crystallised": false, "density_g_cm3": 4.4, "optical_permittivity_zz": 4.325, "gap_ev": {"r2scan": 3.131, "hse06": 3.999, "dielectric_dependent_pbe0": 4.6, "dielectric_dependent_pbe0_with_vibrations": 4.467}, "cations": {"Si": {"anions_around": 4.0, "median_bond_angstrom": 1.678}, "Zr": {"anions_around": 6.037, "median_bond_angstrom": 2.144}}, "largest_force_left_ev_angstrom": 0.057, "structure_from_learned_potential": {"lattice_angstrom": [[11.34, 0.0, 0.0], [0.0, 11.34, 0.0], [0.0, 0.0, 11.34]], "sites_fractional": [["O", 0.5561, 0.5187, 0.3132], ["O", 0.9634, 0.8088, 0.5227], ["O", 0.1342, 0.2427, 0.1658], ["N", 0.0496, 0.2108, 0.659], ["N", 0.624, 0.6981, 0.9019], ["O", 0.1745, 0.8362, 0.5877], ["Si", 0.8195, 0.4938, 0.5968], ["Zr", 0.1961, 0.7272, 0.9041], ["Zr", 0.8162, 0.9954, 0.9183], ["Si", 0.9607, 0.1119, 0.7248], ["Si", 0.2249, 0.3491, 0.4629], ["Si", 0.2753, 0.9391, 0.5626], ["Zr", 0.8836, 0.667, 0.4189], ["N", 0.9467, 0.5746, 0.5807], ["O", 0.6713, 0.5662, 0.0751], ["O", 0.1674, 0.2191, 0.8836], ["Zr", 0.0968, 0.8825, 0.4096], ["O", 0.8462, 0.388, 0.8654], ["O", 0.4965, 0.7242, 0.4555], ["Zr", 0.2317, 0.199, 0.7187], ["O", 0.5616, 0.7625, 0.1454], ["O", 0.2242, 0.0609, 0.6091], ["Zr", 0.3275, 0.4813, 0.977], ["Si", 0.422, 0.1578, 0.3928], ["O", 0.7181, 0.917, 0.0501], ["O", 0.0529, 0.7318, 0.8127], ["N", 0.2381, 0.3486, 0.6156], ["O", 0.3086, 0.2456, 0.4096], ["N", 0.165, 0.8302, 0.0746], ["Zr", 0.3332, 0.495, 0.6878], ["Zr", 0.5618, 0.0325, 0.0295], ["Zr", 0.7165, 0.5178, 0.2448], ["O", 0.0517, 0.7257, 0.3324], ["Zr", 0.7179, 0.201, 0.2729], ["O", 0.9959, 0.3654, 0.0385], ["N", 0.9135, 0.1984, 0.284], ["N", 0.5775, 0.7827, 0.6694], ["N", 0.075, 0.3394, 0.4362], ["Zr", 0.6974, 0.8659, 0.2248], ["O", 0.1744, 0.5694, 0.6321], ["O", 0.893, 0.5712, 0.9571], ["N", 0.8671, 0.3568, 0.6187], ["Zr", 0.0525, 0.4156, 0.6451], ["Zr", 0.4122, 0.5825, 0.3793], ["O", 0.7714, 0.7094, 0.2759], ["O", 0.4665, 0.5316, 0.5791], ["O", 0.7566, 0.2187, 0.4483], ["N", 0.1909, 0.0539, 0.0558], ["Si", 0.9625, 0.4498, 0.9266], ["O", 0.6291, 0.3779, 0.8832], ["O", 0.3853, 0.0985, 0.2674], ["Si", 0.6254, 0.8142, 0.8059], ["O", 0.0605, 0.4533, 0.8223], ["O", 0.7297, 0.5477, 0.7018], ["Zr", 0.5258, 0.8951, 0.5209], ["N", 0.6775, 0.1207, 0.9058], ["O", 0.5494, 0.2297, 0.3797], ["O", 0.8128, 0.9833, 0.2948], ["O", 0.9755, 0.9699, 0.713], ["N", 0.288, 0.8914, 0.8755], ["N", 0.7628, 0.8781, 0.7876], ["Zr", 0.9344, 0.2242, 0.4957], ["N", 0.4043, 0.9402, 0.092], ["N", 0.2867, 0.9132, 0.414], ["O", 0.3915, 0.0998, 0.7858], ["O", 0.3346, 0.3588, 0.0976], ["O", 0.5256, 0.9198, 0.852], ["Zr", 0.3057, 0.1888, 0.1342], ["Zr", 0.4995, 0.2546, 0.8554], ["Zr", 0.6132, 0.6424, 0.5745], ["Zr", 0.3976, 0.8681, 0.2604], ["N", 0.3256, 0.6964, 0.2636], ["O", 0.2855, 0.4716, 0.4211], ["Si", 0.9385, 0.0528, 0.309], ["Zr", 0.052, 0.1856, 0.0007], ["O", 0.6781, 0.9874, 0.5471], ["Si", 0.3953, 0.9544, 0.7938], ["O", 0.383, 0.9017, 0.6564], ["Si", 0.0839, 0.9555, 0.1107], ["O", 0.45, 0.1755, 0.0111], ["N", 0.9178, 0.1517, 0.8638], ["O", 0.6017, 0.2414, 0.6972], ["Si", 0.5684, 0.6676, 0.039], ["Zr", 0.0205, 0.3687, 0.2501], ["O", 0.1898, 0.5925, 0.025], ["Zr", 0.8254, 0.9099, 0.6191], ["O", 0.6284, 0.0789, 0.1821], ["N", 0.4617, 0.072, 0.509], ["O", 0.5587, 0.9036, 0.3336], ["O", 0.3081, 0.6122, 0.8251], ["O", 0.7439, 0.5329, 0.476], ["O", 0.974, 0.0378, 0.4531], ["O", 0.4486, 0.5908, 0.0303], ["Zr", 0.1668, 0.6606, 0.1975], ["O", 0.7193, 0.3511, 0.1942], ["O", 0.8281, 0.1211, 0.6516], ["O", 0.892, 0.5026, 0.2977], ["Zr", 0.7263, 0.533, 0.8949], ["Zr", 0.7637, 0.2476, 0.7978], ["Si", 0.2766, 0.9332, 0.0193], ["N", 0.0508, 0.9707, 0.2535], ["N", 0.3692, 0.3721, 0.8237], ["O", 0.7553, 0.76, 0.5153], ["Zr", 0.0646, 0.7054, 0.6442], ["O", 0.9693, 0.0005, 0.0339], ["O", 0.1329, 0.4969, 0.2325], ["Zr", 0.6203, 0.1582, 0.5447]]}, "structure_after_r2scan": {"lattice_angstrom": [[11.481, -0.007, 0.203], [-0.007, 11.229, -0.016], [0.203, -0.016, 11.269]], "sites_fractional": [["O", 0.5676, 0.522, 0.3174], ["O", 0.963, 0.8112, 0.5293], ["O", 0.1339, 0.247, 0.1639], ["N", 0.0505, 0.2105, 0.6571], ["N", 0.6208, 0.7008, 0.9037], ["O", 0.1756, 0.8277, 0.5906], ["Si", 0.8194, 0.495, 0.5997], ["Zr", 0.1951, 0.7298, 0.9039], ["Zr", 0.8255, 0.9876, 0.9143], ["Si", 0.9621, 0.1137, 0.7292], ["Si", 0.2236, 0.3479, 0.4566], ["Si", 0.2749, 0.9311, 0.5612], ["Zr", 0.8868, 0.6697, 0.4187], ["N", 0.9439, 0.5774, 0.5824], ["O", 0.6626, 0.565, 0.0754], ["O", 0.166, 0.2152, 0.8791], ["Zr", 0.0965, 0.8857, 0.414], ["O", 0.8385, 0.3856, 0.874], ["O", 0.496, 0.7253, 0.4537], ["Zr", 0.2295, 0.1955, 0.7118], ["O", 0.5646, 0.7623, 0.1542], ["O", 0.2189, 0.0526, 0.6079], ["Zr", 0.3282, 0.4873, 0.975], ["Si", 0.4235, 0.156, 0.3855], ["O", 0.7257, 0.9116, 0.0489], ["O", 0.0511, 0.7334, 0.8214], ["N", 0.2391, 0.3463, 0.6091], ["O", 0.3061, 0.2436, 0.3919], ["N", 0.1687, 0.8295, 0.0785], ["Zr", 0.3292, 0.496, 0.6813], ["Zr", 0.5661, 0.0305, 0.0291], ["Zr", 0.7241, 0.5215, 0.2407], ["O", 0.0552, 0.727, 0.3362], ["Zr", 0.7229, 0.2001, 0.2731], ["O", 0.9911, 0.3646, 0.0408], ["N", 0.9165, 0.2011, 0.2894], ["N", 0.5756, 0.7768, 0.667], ["N", 0.0747, 0.3402, 0.4367], ["Zr", 0.703, 0.8656, 0.2242], ["O", 0.1689, 0.5693, 0.6345], ["O", 0.8841, 0.571, 0.9624], ["N", 0.8675, 0.3575, 0.6226], ["Zr", 0.0506, 0.4151, 0.645], ["Zr", 0.4167, 0.5812, 0.3766], ["O", 0.7795, 0.7106, 0.2711], ["O", 0.4663, 0.529, 0.5728], ["O", 0.7522, 0.2221, 0.4513], ["N", 0.1984, 0.055, 0.0617], ["Si", 0.9536, 0.4482, 0.9304], ["O", 0.6231, 0.3744, 0.8878], ["O", 0.3935, 0.0911, 0.261], ["Si", 0.6222, 0.813, 0.802], ["O", 0.0506, 0.4532, 0.8223], ["O", 0.7238, 0.548, 0.7023], ["Zr", 0.5298, 0.895, 0.521], ["N", 0.6843, 0.1106, 0.9067], ["O", 0.5482, 0.232, 0.3731], ["O", 0.8096, 0.9929, 0.2935], ["O", 0.9686, 0.9684, 0.7262], ["N", 0.2883, 0.8939, 0.8755], ["N", 0.759, 0.8761, 0.7822], ["Zr", 0.9303, 0.2258, 0.4985], ["N", 0.4096, 0.9256, 0.0882], ["N", 0.2828, 0.9102, 0.4113], ["O", 0.3887, 0.1018, 0.7782], ["O", 0.34, 0.3588, 0.0909], ["O", 0.5239, 0.9234, 0.8441], ["Zr", 0.3033, 0.193, 0.1412], ["Zr", 0.4901, 0.2571, 0.8557], ["Zr", 0.6131, 0.6385, 0.5664], ["Zr", 0.4063, 0.8658, 0.2591], ["N", 0.331, 0.694, 0.2635], ["O", 0.2873, 0.4713, 0.4167], ["Si", 0.9371, 0.0537, 0.3119], ["Zr", 0.0533, 0.1849, 0.0018], ["O", 0.6722, 0.9955, 0.5559], ["Si", 0.3946, 0.956, 0.7903], ["O", 0.3828, 0.8986, 0.6527], ["Si", 0.0885, 0.9564, 0.1132], ["O", 0.4465, 0.1647, 0.0084], ["N", 0.9179, 0.1554, 0.869], ["O", 0.6006, 0.2381, 0.7028], ["Si", 0.5648, 0.6705, 0.042], ["Zr", 0.0202, 0.3724, 0.2513], ["O", 0.19, 0.5938, 0.0259], ["Zr", 0.824, 0.9173, 0.6166], ["O", 0.6326, 0.0829, 0.1778], ["N", 0.4577, 0.0738, 0.5056], ["O", 0.5643, 0.9065, 0.335], ["O", 0.3068, 0.6138, 0.822], ["O", 0.7495, 0.5327, 0.4777], ["O", 0.9643, 0.0358, 0.4576], ["O", 0.4433, 0.5989, 0.0339], ["Zr", 0.1734, 0.6604, 0.202], ["O", 0.7341, 0.3521, 0.1938], ["O", 0.8335, 0.1212, 0.6558], ["O", 0.8976, 0.5091, 0.2966], ["Zr", 0.7211, 0.5318, 0.8968], ["Zr", 0.7595, 0.2439, 0.8035], ["Si", 0.2822, 0.9315, 0.0222], ["N", 0.0492, 0.9708, 0.257], ["N", 0.3663, 0.376, 0.819], ["O", 0.7532, 0.768, 0.506], ["Zr", 0.0579, 0.7058, 0.6513], ["O", 0.9783, 0.0006, 0.0343], ["O", 0.1394, 0.4943, 0.2333], ["Zr", 0.6107, 0.1645, 0.5435]]}, "run_times": ["r²SCAN and HSE06 on the channel's crystal in our DFT code (8 atoms): 44 s on 16 vCPUs (Intel Xeon).", "melt, quench and vibrations of the glass with PET-MAD, 6 runs (107 atoms): 1,400 to 2,606 s each on 4 vCPUs (AMD EPYC, Intel Xeon).", "r²SCAN relaxation of the glass in our DFT code, 6 runs (107 atoms): 253 to 746 s each on 16 vCPUs (AMD EPYC, Intel Xeon).", "levels of the glass in our DFT code, once with HSE06 and twice with dielectric-dependent PBE0, 6 runs (107 atoms): 296 to 709 s each on 16 vCPUs (Intel Xeon).", "melt and quench of the insulator on the channel with PET-MAD, 10 runs (239 atoms): 594 to 1,401 s each on 16 vCPUs (AMD EPYC, Intel Xeon).", "r²SCAN relaxation of the stack in our DFT code, 10 runs (239 atoms): 313 to 1,068 s each on 16 vCPUs (AMD EPYC, Intel Xeon)."]}